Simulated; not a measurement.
{"formula": "V2O5", "space_group": "C2/m", "property": "point defect", "of": {"defect": "interstitial Li"}, "method": {"name": "HSE06 supercell at one k-point, with the atoms held where r²SCAN+rVV10 left them after a search in PBEsol, and corrected for its size", "program": "VASP 6.6.1, with our DFT code for the band gap and the permittivities, and pydefect 0.10.1 for the correction", "known_error": "This sort of defect wasn't checked systematically, but donors' levels deeper than 0.1 eV were 0.3 eV from measured ones on average, and anion vacancies' 0.5 eV."}, "notes": ["Charges from +1 to −1 were calculated, in a supercell of 70 atoms whose images lie 10.4 Å apart. There, at one mean-value k-point, away from Γ, VASP relaxed four defect structures with PBEsol, and then, with r²SCAN+rVV10, the best at each charge that the defect held. A relaxation stops, often at its first step in the second functional, once it is predicted to gain under 4 meV more in the first or 8 meV in the second, and that gain is counted. One that runs out of steps may have up to 50 meV left. The size correction (after Kumagai and Oba) uses a static permittivity of 5 to 25 by axis.", "Only its likeliest places were calculated, so a lower one may have been missed. Only the nearest neighbours are listed, so longer bonds may be left out.", "In such a compound of V, HSE06's gap may be too wide as well as too narrow, and the levels' depths err with it.", "The remaining notes are on the crystal's structure and ground state.", "The gap in r²SCAN+rVV10 is typically 20 to 30% too narrow, by our tests."], "caution": "Some of these results are doubtful; see the notes after them.", "values": {"host_band_gap_eV": 3.14, "stable_charges": [1, 0], "further_charges_may_be_stable": true, "transition_levels": [{"charges": "+1/0", "above_valence_band_eV": 2.53, "below_conduction_band_eV": 0.61}]}, "structure": {"cell": {"a": 11.509, "b": 3.539, "c": 4.241, "beta": 90.38}, "sites": [["V", "4i", 0.1483, 0, 0.1091], ["O", "2a", 0, 0, 0], ["O", "4i", 0.1467, 0, 0.4811], ["O", "4i", 0.3186, 0, 0.9988]], "relaxed_in": "r²SCAN+rVV10", "starting_structure": "a calculated one from the Materials Project"}, "ground_state": {"method": "r²SCAN+rVV10", "program": "our DFT code", "energy_above_hull_meV_per_atom": 15, "magnetic_order": "none"}, "notes_on_the_results": {"notes": ["VASP then ran HSE06 on two of the defect's structures and on the perfect cell, with the atoms held. Those are the states that were stable in r²SCAN or might become so, and the hybrid hasn't tested any other charge. The valence-band top is the perfect cell's highest level, moved by r²SCAN's step from its k-point to the true top, and the gap of 3.1 eV is HSE06's by our DFT code.", "As the Fermi level rises through the gap, the defect's charge goes from +1 to 0. (+1/0) lies 2.53 eV above the valence-band top and 0.61 eV below the conduction-band bottom. No negative state was found to be stable in the gap (but no starting structure put a second electron into the first one's distortion).", "Counting from the valence-band top, the study from r²SCAN+rVV10's energies, in the same gap, has (+1/0) at 2.67 eV. That study's energy at a charge of 0 isn't plain r²SCAN's, whose self-interaction tends to spread a carrier. The trapped electron's energy is taken from its orbital, as calculated in the same structure without that carrier.", "At a charge of +1, it has 5 O at 2.00 to 2.29 Å. At a charge of 0, with one unpaired electron and 68% of the atoms' spin on two V, it has 5 O at 2.00 to 2.29 Å.", "At a charge of 0, HSE06 leaves a force of 1.3 eV/Å, net of any in the perfect cell, on an atom, so that state might gain up to some tenths of an eV by relaxing. With self-interaction taken out, the study in r²SCAN traps an electron 0.47 eV from the conduction-band bottom, at a charge of 0. Methods can differ by half an eV or more on such a carrier, even on one structure.", "The remaining notes are on the crystal's structure and ground state.", "The crystal's relaxation began in space group P-1 with 14 atoms in the primitive cell, and ended within 0.03 Å of the higher symmetry of space group C2/m.", "The crystal lies 15 meV per atom above another structure of this formula, one from our own calculations in space group P4/n."]}, "run_times": {"this_property": ["Our DFT code, r²SCAN single point, 2 runs (7 atoms): 4 s (120 k-points) and 8 s (480 k-points) on 4 vCPUs (AMD EPYC).", "Our DFT code, r²SCAN single point with band energies, 3 runs (7 atoms): from 4 s (192 k-points, bands at 4 k-points) to 7 s (120 k-points, bands at 165 k-points) on 4 vCPUs, summing to 16 s.", "Our DFT code, HSE06 single point with band energies (7 atoms, 120 k-points, bands at 3 k-points): 30 s on 16 vCPUs (AMD EPYC).", "Our DFT code, r²SCAN DFPT Γ-point phonons, permittivity and Born charges with their ground state (7 atoms, 200 k-points, further k-points of its own for the field's response): 40 s on 4 vCPUs (Intel Xeon 6975P-C).", "pydefect, finite-size charge corrections, 13 runs: 2 to 3 s each on 4 vCPUs, summing to 32 s.", "Its runs, timed or not, include those on the perfect crystal, and the semilocal search for the defect's structures."]}}